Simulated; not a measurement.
{"formula": "MgCrF4", "space_group": "C2/c", "property": "effective masses", "method": {"name": "r²SCAN+U without spin–orbit coupling or phonons, as the bare bands' conductivity masses, averaged over each edge's carriers at 300 K", "program": "The DFT code and BoltzTraP2 26.3.1"}, "notes": ["A carrier's mass is the harmonic mean over directions.", "The distance to the next band is the least at one k-point, among the states within 0.1 eV of the edge.", "A density-of-states mass is that of one band with both spins which would hold as many carriers.", "The moments are held in their order, which a real crystal may have lost at 300 K. Another order, even of nearly the same energy, can halve or double a heavy mass.", "These masses can depend strongly on the U, and with the same U two codes differed by a quarter in one of our tests. Real carriers in such a crystal may hop as small polarons, which are left out.", "Coordinates of k are in the reciprocal axes of the conventional cell.", "The remaining notes are on the crystal's structure and ground state.", "In our tests on five chlorides and bromides, the gap in r²SCAN with a U was up to 1.5 eV too narrow. We have tested no fluoride, whose gap may be several eV too narrow.", "r²SCAN+U can choose the wrong magnetic order, or give one to a crystal that really has none."], "caution": "Some of these results are doubtful; see the notes after them.", "structure": {"cell": {"a": 11.004, "b": 5.626, "c": 4.952, "beta": 112.22}, "sites": [["Mg", "4e", 0, 0.1778, 0.25], ["Cr", "4c", 0.25, 0.25, 0], ["F", "8f", 0.1031, 0.1044, 0.6683], ["F", "8f", 0.1324, 0.3711, 0.1885]], "relaxed_in": "r²SCAN+U (U = 1 eV on Cr)", "starting_structure": "a calculated one from the Alexandria database"}, "values": {"electron_mass_mₑ": 6.9, "electron_masses_by_direction_mₑ": {"at 25° from [101]": 3.2, "along b": 14, "at 19° from [10−1]": 18}, "electron_density_of_states_mass_mₑ": 8.9, "effective_density_of_conduction_states_at_300_K_per_cm3": 6.6e+20, "conduction_bottom_at": "near k = (0.82, 0, −0.46)", "distance_to_the_next_conduction_band_of_its_spin_eV": 0.0, "distance_to_the_conduction_bottom_of_the_other_spin_eV": 0.45, "hole_mass_mₑ": 30, "hole_masses_by_direction_mₑ": {"at 19° from c": 24, "along b": 26, "at 19° from the normal to the bc plane": 49}, "hole_density_of_states_mass_mₑ": 12, "effective_density_of_valence_states_at_300_K_per_cm3": 1.1e+21, "valence_top_at": "Γ", "distance_to_the_next_valence_band_of_its_spin_eV": 0.0, "distance_to_the_valence_top_of_the_other_spin_eV": "over 3"}, "ground_state": {"method": "r²SCAN+U", "program": "dft", "energy_above_hull_meV_per_atom": 40, "magnetic_order": "ferromagnetic", "kind_of_order_is_decided_in_this_method": false}, "notes_on_the_results": {"notes": ["Holes, whose edge lies at Γ: 24.1 mₑ at 19° from c, 26.5 along b and 48.9 at 19° from the normal to the bc plane, with a harmonic mean of 30.1. Their density-of-states mass, that of one band with both spins which would hold as many carriers as all their valleys do, is 12.2 mₑ. At the edge's own wavevector, the next band of its spin lies 0.14 eV lower. Among the states within 0.1 eV of the edge, that vertical distance falls to zero. The other spin's edge lies about 4.21 eV lower.", "HSE06 puts the conduction bottom at Γ, so the electrons' masses may differ from these.", "The remaining notes are on the crystal's structure and ground state.", "Learned potentials relaxed some other structures of this formula and put them higher, and DFT didn't calculate them, so one may still be lower.", "The lowest calculated mixture of competing phases rests on the fitted energy of Cr, with which that metal's compounds are usually off by 0.1 eV for each of its atoms, and seldom by over 0.3. Alloys and other metal-rich compounds of Cr are left out in r²SCAN+U, and one of them might lower the mixture.", "The magnetic order is undecided, since the lowest states are too close to rank with confidence.", "The gap depends on the order: in r²SCAN+U and on the same k-points, another state, with opposed spins and no net moment, has a gap that is 0.11 eV wider."], "on_the_method": {"known_error": "We have no test on magnets or on bands as narrow as its electrons' and holes', whose masses depend strongly on the functional and the U, and whose real carriers often hop as small polarons."}}, "run_times": {"this_property": ["r²SCAN+U single point with band energies, 6 runs (12 atoms, 320 k-points, spin-polarised): from 12 s (bands at 1 k-point) to 33 s (bands at 320 k-points) on 16 vCPUs (AMD EPYC), summing to 2.2 min.", "BoltzTraP2, band interpolation and Boltzmann transport (12 atoms, 5 bands, 638 irreducible k-points): 10 s on 4 vCPUs (AMD EPYC).", "Together these used 36 vCPU-minutes."]}}